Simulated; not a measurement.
{"formula": "Sr2YMnS5", "space_group": "Cmc2_1", "property": "infrared spectrum", "method": {"name": "r²SCAN+U (U = 1.7 eV on Mn), from the harmonic vibrations at Γ and the Born charges, with those charges from Berry phases, and with the electronic permittivity in PBEsol+U (U = 3.9 eV on Mn)", "program": "dft", "known_error": "In our tests of r²SCAN on 200 measured infrared and Raman lines of 41 crystals, half of the frequencies were within 1.6% and nine in ten within 7%, soft ones worst, but no intensity was compared with a measurement; none of those tests was on a magnet or was in r²SCAN+U."}, "notes": ["By symmetry, the optical modes are 9A2, seen in Raman spectra alone; and 17A1 + 8B1 + 17B2, seen in both Raman and infrared spectra.", "Only a few kinds of bond are examined in naming a mode's motion, so it may also stretch others.", "The magnetic order has less symmetry than the atoms, and the modes are averaged over its domains, so any splitting that it causes is left out.", "The lines are at their harmonic, transverse frequencies. Stability away from Γ wasn't calculated. Intensities are areas, averaged over directions and for a mole of the formula as it's written. A relative one has the largest as 100, and is null where symmetry forbids the line. Brackets give the direction of the field that is absorbed. Only the main shares of the kinetic energy are given.", "The remaining notes are on the crystal's structure and ground state.", "r²SCAN can choose the wrong magnetic order, or give one to a crystal that really has none."], "caution": "Some of these results are doubtful; see the notes after them.", "structure": {"cell": {"a": 4.057, "b": 17.403, "c": 12.193}, "sites": [["Sr", "4a", 0, 0.1199, 0], ["Sr", "4a", 0, 0.1245, 0.3509], ["Y", "4a", 0, 0.1998, 0.6593], ["Mn", "4a", 0, 0.4468, 0.2518], ["S", "4a", 0, 0.0324, 0.6676], ["S", "4a", 0, 0.3038, 0.0125], ["S", "4a", 0, 0.3185, 0.3159], ["S", "4a", 0, 0.3497, 0.6748], ["S", "4a", 0, 0.4993, 0.9159]], "relaxed_in": "r²SCAN", "starting_structure": "a calculated one from the Alexandria database"}, "values": {"infrared_active_lines": 42, "strongest_line_cm-1": null}, "ground_state": {"method": "r²SCAN", "program": "dft", "energy_above_hull_meV_per_atom": 60, "magnetic_order": "antiferromagnetic"}, "notes_on_the_results": {"notes": ["Those differ slightly, which adds to the error of any difference between the runs, and can by itself fail a check.", "In r²SCAN the gap is under 0.3 eV, so the crystal was relaxed again in r²SCAN+U, with a U of 1.7 eV on Mn. These results are for that crystal, and the structure that is given is the one from which it began. The new cell is 1.7% smaller, and its gap on the k-mesh is 0.35 eV. HSE06 gave no electronic permittivity. One of its runs stopped before its end. So PBEsol stood in for HSE06, with a U of 3.9 eV on Mn. In our tests PBEsol+U's value was 8 to 34% above HSE06's in seven magnets, and 81% in one with a narrow gap, so it doesn't compare well with another crystal's in HSE06. In PBEsol+U the gap is only 0.08 eV, under our limit of 0.1 eV, below which the response to a field may not be converged. So the spectrum's numbers are only as calculated, and none but the number of lines counts as a value.", "The second strongest line, at 211 cm⁻¹, is 93% as strong as the strongest, so a small error could make them change places.", "The Born charges, as means over directions and each element's atoms, are 2.57 for Sr, 4.03 for Y, 2.21 for Mn and −2.27 for S. A line's dipole needn't follow from the mean Born charges, since their principal values run from 1.94 to 3.38 for Sr, from 2.62 to 5.42 for Y, from 1.21 to 3.07 for Mn and from −4.00 to −0.93 for S.", "The remaining notes are on the crystal's structure and ground state.", "Against the structure on which the magnetic orders were first compared, the lowest one's relaxation strains the crystal by up to 1.3% and shifts atoms by up to 0.14 Å.", "Calculated moments can open a gap as narrow as this crystal's in one that is really a metal, as r²SCAN's do in TaSe₂, though a real gap may also be wider."]}, "run_times": {"this_property": ["r²SCAN+U single point, 4 runs (36 atoms, spin-polarised): from 20 s (12 k-points) to 76 s (64 k-points) on 16 vCPUs, summing to 2.8 min.", "r²SCAN+U search for the lowest filling of the orbitals (36 atoms, 4 k-points, spin-polarised, light settings): 52 s on 4 vCPUs (Intel Xeon).", "r²SCAN+U relaxation (36 atoms, 24 k-points, spin-polarised, 16 steps): 2.6 min on 16 vCPUs (Intel Xeon).", "r²SCAN+U single point with band energies, 2 runs (36 atoms, 48 k-points, spin-polarised): 3.4 min (bands at 27 k-points) and 4.9 min (bands at 87 k-points) on 16 vCPUs (Intel Xeon).", "r²SCAN+U finite-difference Γ-point phonons with their ground state (36 atoms, 48 k-points, spin-polarised): 66 min on 16 vCPUs (AMD EPYC).", "r²SCAN+U single point with Berry-phase polarisation, 55 runs (36 atoms, 75 k-points, spin-polarised): 97 s to 8.3 min each on 16 vCPUs, summing to 3.2 h.", "HSE06 single point (36 atoms, 12 k-points, spin-polarised): 30 min on 16 vCPUs (Intel Xeon).", "HSE06 DFPT permittivity and Born charges with their ground state, unfinished (36 atoms, 12 k-points, spin-polarised): 15 h on 32 vCPUs (Intel Xeon).", "PBEsol+U single point, 2 runs (36 atoms, 12 k-points, spin-polarised): 55 to 64 s each on 4 vCPUs (Intel Xeon).", "PBEsol+U single point (36 atoms, 108 k-points, spin-polarised): 2.2 min on 16 vCPUs (Intel Xeon).", "PBEsol+U search for the lowest filling of the orbitals (36 atoms, 4 k-points, spin-polarised, light settings): 71 s on 4 vCPUs (Intel Xeon).", "PBEsol+U single point with band energies, 2 runs (36 atoms, 108 k-points, spin-polarised): 2.4 min (bands at 22 k-points) and 3.6 min (bands at 87 k-points) on 16 vCPUs (Intel Xeon).", "PBEsol+U DFPT permittivity and Born charges with their ground state (36 atoms, 48 k-points, spin-polarised): 46 min on 32 vCPUs (Intel Xeon).", "PBEsol+U DFPT permittivity and Born charges with their ground state (36 atoms, 192 k-points, further k-points of its own for the field's response, spin-polarised): 22 min on 32 vCPUs (Intel Xeon).", "Together these used 599 vCPU-hours."]}}